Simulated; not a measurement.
{"formula": "LiNpSn2Br8", "space_group": "P2/m", "property": "effective masses", "method": {"name": "r²SCAN+rVV10 without spin–orbit coupling or phonons, as the bare bands' conductivity masses, averaged over each edge's carriers at 300 K", "program": "The DFT code and BoltzTraP2 26.3.1"}, "notes": ["A carrier's mass is the harmonic mean over directions.", "The distance to the next band is the least at one k-point, among the states within 0.1 eV of the edge.", "A density-of-states mass is that of one band with both spins which would hold as many carriers.", "The moments are held in their order, which a real crystal may have lost at 300 K. Another order, even of nearly the same energy, can halve or double a heavy mass.", "Values are capped at 50 mₑ. A heavier mass is only rough, and the interpolation's noise can make it far too light.", "In reality an actinide's 5f bands are much changed by spin–orbit coupling and by correlation, which are left out, so the figures for any edge that is made of them are only a rough guide.", "Coordinates of k are in the reciprocal axes of the conventional cell.", "The remaining notes are on the crystal's structure and ground state.", "A partly filled 5f shell has several states in r²SCAN, and a calculation can end in one that is up to 0.1 eV per atom above the lowest, with another gap and another ranking of the magnetic orders.", "The ground state's moments on neptunium are the spins alone, without the orbital moments that spin–orbit coupling brings. The real moments on neptunium, and their order, may be quite different, or they may vanish.", "r²SCAN puts the filled 5f levels of neptunium too high and the empty ones too low, so the real gap may be much wider than r²SCAN's, as it was by 1.5 to 2 eV in our tests of three dioxides.", "r²SCAN+rVV10 can choose the wrong magnetic order, or give one to a crystal that really has none."], "caution": "Some of these results are doubtful; see the notes after them.", "values": {"electron_mass_mₑ": 33, "electron_masses_by_direction_mₑ": {"at 20° from [10−1]": 18, "at 22° from the normal to the bc plane": 47, "along b": "over 50"}, "electron_density_of_states_mass_mₑ": 11, "effective_density_of_conduction_states_at_300_K_per_cm3": 9.1e+20, "conduction_bottom_at": "zone-boundary point k = (0.5, 0.5, 0)", "distance_to_the_next_conduction_band_of_its_spin_eV": 0.0, "distance_to_the_conduction_bottom_of_the_other_spin_eV": 0.48, "hole_mass_mₑ": 7.3, "hole_masses_by_direction_mₑ": {"at 15° from the normal to the bc plane": 3.4, "at 15° from c": 9.5, "along b": "over 50"}, "hole_density_of_states_mass_mₑ": 3.5, "effective_density_of_valence_states_at_300_K_per_cm3": 1.6e+20, "valence_top_at": "zone-boundary point k = (0, 0, 0.5)", "distance_to_the_next_valence_band_of_its_spin_eV": 0.06, "distance_to_the_valence_top_of_the_other_spin_eV": 0.75}, "structure": {"cell": {"a": 6.582, "b": 8.445, "c": 7.06, "beta": 91.78}, "sites": [["Li", "1a", 0, 0, 0], ["Np", "1b", 0, 0.5, 0], ["Sn", "2l", 0.5, 0.2369, 0.5], ["Br", "2m", 0.2492, 0, 0.6587], ["Br", "2n", 0.2326, 0.5, 0.6612], ["Br", "4o", 0.2409, 0.2355, 0.1445]], "relaxed_in": "r²SCAN+rVV10", "starting_structure": "a calculated one from the Alexandria database"}, "ground_state": {"method": "r²SCAN+rVV10", "program": "dft", "energy_above_hull_meV_per_atom": 69, "magnetic_order": "ferromagnetic", "kind_of_order_is_decided_in_this_method": false}, "notes_on_the_results": {"notes": ["Electrons, whose edge lies at the zone-boundary point k = (0.5, 0.5, 0): 17.8 mₑ at 20° from [10−1], 46.6 at 22° from the normal to the bc plane and 72 along b, with a harmonic mean of 32.7. Their density-of-states mass, that of one band with both spins which would hold as many carriers as all their valleys do, is 11.0 mₑ. At the edge's own wavevector, the next band of its spin lies 0.07 eV higher. Among the states within 0.1 eV of the edge, that vertical distance falls to zero. The other spin's edge lies about 0.48 eV higher.", "Holes, whose edge lies at the zone-boundary point k = (0, 0, 0.5): 3.42 mₑ at 15° from the normal to the bc plane, 9.54 at 15° from c and 72 along b, with a harmonic mean of 7.29. Their density-of-states mass, that of one band with both spins which would hold as many carriers as all their valleys do, is 3.51 mₑ. At the edge's own wavevector, the next band of its spin lies 0.19 eV lower. Among the states within 0.1 eV of the edge, that vertical distance falls to about 0.06 eV. The other spin's edge lies about 0.75 eV lower.", "HSE06 puts the conduction bottom at zone-boundary point k = (0.5, 0, 0), so the electrons' masses may differ from these.", "The gap of these bands, 1.80 eV, is well under HSE06's, 3.17, so their edges may be other states than the real ones, or have other shapes.", "The remaining notes are on the crystal's structure and ground state.", "The magnetic order is undecided, since the states that were compared may fill their orbitals differently."], "on_the_method": {"known_error": "We have no test on magnets or on bands as narrow as its electrons' and holes', whose masses depend strongly on the functional, and whose real carriers often hop as small polarons."}}, "run_times": {"this_property": ["r²SCAN+rVV10 single point with band energies, 5 runs (12 atoms, 96 k-points, spin-polarised): from 59 s (bands at 148 k-points) to 2.2 min (bands at 295 k-points) on 16 vCPUs, summing to 8.2 min.", "BoltzTraP2, band interpolation and Boltzmann transport (12 atoms, 9 bands, 455 irreducible k-points): 6 s on 4 vCPUs (Intel Xeon).", "Together these used 2.2 vCPU-hours."]}}